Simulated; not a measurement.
{"formula": "La2NiRh3Sb4", "space_group": "P-4m2", "property": "optical response and colour of a metal", "method": {"name": "r²SCAN", "program": "dft", "known_error": "In our tests on 21 metals, its reflectance near 633 nm missed the measured one by 4 percentage points in the median, but by 19 to 28 in copper, TiN and AuAl₂, and in an earlier test by 38 in VN."}, "notes": ["The spectrum is that of independent particles, without local fields or spin–orbit coupling. The free electrons' damping isn't calculated, but taken as 0.1 eV. The transitions between bands are smeared by 0.1 eV, and their lifetimes, which would smooth peaks and dips, are left out.", "A reflectance is a flat surface's at normal incidence, and the colour is that of its mirror reflection in daylight. They and ε are means over polarisations. The film is free-standing and has that mean ε, and the sunlight is AM1.5G. The sphere is far smaller than the wavelength, and a value for a range is a mean over photon energy.", "r²SCAN misplaces the f levels of La, so the transitions from or to them are unreliable.", "The lowest plasmon is taken as the first energy at which ε₁ rises through zero with an ε₂ under 2, or under 5 if that zero is sharp. The strongest peak of energy loss can lie far higher. Over 8 eV ε₁ often grazes zero, so the plasmon can be many eV wide, and another zero could have counted. Its energy hasn't been tested against measurement."], "values": {"unscreened_plasma_energy_of_free_electrons_eV": 3.83, "least_unscreened_plasma_energy_over_polarisations_eV": 2.91, "polarisation_of_plasmon_and_onset": "across c", "lowest_plasmon_eV": 15.09, "interband_onset_eV": null, "reflectance_percent": {"450 nm": 38, "550 nm": 42, "633 nm": 43, "650 nm": 43}, "permittivity_at_633_nm": {"ε1": 2.2, "ε2": 13}, "interband_ε2": {"0.5 eV": 59, "0.75 eV": 32, "1 eV": 24, "1.25 eV": 19, "1.5 eV": 14, "2 eV": 13, "3 eV": 9.8, "5 eV": 8.0}, "colour_CIELAB": {"L*": 71, "a*": 0, "b*": 5, "C*": 5}, "sunlight_absorbed_by_an_opaque_piece_percent": 48, "daylight_through_a_10_nm_film_percent": 36, "width_of_hyperbolic_range_eV": 0.0, "absorption_of_a_small_sphere_in_water_um2_per_um3": {"400 to 700 nm": 19, "700 to 1350 nm": 8.8}, "mean_interband_ε2_from_800_to_2500_nm": 26}, "structure": {"cell": {"a": 4.576, "c": 10.29}, "sites": [["La", "2g", 0, 0.5, 0.2421], ["Ni", "1a", 0, 0, 0], ["Rh", "1b", 0.5, 0.5, 0], ["Rh", "2g", 0, 0.5, 0.6223], ["Sb", "1c", 0.5, 0.5, 0.5], ["Sb", "1d", 0, 0, 0.5], ["Sb", "2g", 0, 0.5, 0.8758]], "relaxed_in": "r²SCAN", "starting_structure": "a calculated one from the Alexandria database"}, "ground_state": {"method": "r²SCAN", "program": "dft", "energy_above_hull_meV_per_atom": 13, "magnetic_order": "none"}, "notes_on_the_results": {"notes": ["The free electrons' plasma energy is 3.83 eV (4.2 across c and 2.9 along c). The plasmon is given for light polarised across c, where the crystal conducts best. That polarisation's ε₁ first rises through zero at 1.72 eV, but with an ε₂ of 12 that is too damped to count as a plasmon. The lowest zero that is sharp, or has little loss, is the plasmon at 15.09 eV.", "For light polarised across c, the ε₂ of the transitions between bands is already over 1 at 0.3 eV, the lowest energy that is looked at, so no onset is given. A clear window, in which it stays under 1 just above the plasmon, is looked for only where the plasmon lies under 5 eV.", "At 633 nm, depending on the polarisation, it reflects 45% across c and 40% along c, a contrast of 6 points by the unrounded values.", "The absorption of a small sphere of it in water has no strong, clear peak between 0.5 and 5 eV, but rises to 47 μm² per μm³ by 5 eV. The sphere's plasmon needs ε₁ near −3.5 and a small ε₂.", "From 6.22 eV to 6.58 eV, ε₁ is negative for one polarisation and positive for another, and that is the widest of several such stretches. But to count as hyperbolic it has to be larger in size than ε₂ in both, and no such range is 0.05 eV wide. Within that stretch it comes nearest at 6.41 eV, where ε is −0.82 + 8.2i across c and 0.69 + 6.8i along c."]}, "run_times": {"this_property": ["r²SCAN single point with independent-particle optics (10 atoms, 294 k-points, 147-point k-mesh for the optics, 184 bands, k·p interpolation between the k-points): 2.3 min on 4 vCPUs (AMD EPYC)."]}}